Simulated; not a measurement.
{"formula": "Ba2Pd3SnSb4", "space_group": "P-4m2", "property": "Bader charges", "method": {"name": "r²SCAN+rVV10, with Bader's analysis of the density", "program": "our DFT code", "known_error": "In our tests on over 100 crystals, our DFT code's and VASP's mean charges of an element differed by 0.01 e in the median, and by about 0.3 e at most, in perchlorates, where our DFT code's match a calculation with all the electrons."}, "notes": ["Sites are numbered by element in the order of the structure's list, and are given only where an element's atoms differ by 0.05 e or more.", "A Bader charge is not an oxidation state: in a salt it's usually smaller, and in an alloy it also counts how the atoms share the space.", "Our own script averages the atoms' charges, and gives any maximum of the density on a bond between two like atoms of a non-metal or metalloid to those atoms.", "Electrons between the atoms, as in an electride, count as an atom's unless the density has a maximum there.", "The values leave out spin–orbit coupling."], "values": {"mean_charges_e": {"Ba": 1.28, "Pd": -0.62, "Sn": 0.13, "Sb": -0.21}, "charges_of_unlike_sites_e": {"Pd1": -0.54, "Pd2": -0.67, "Sb1": -0.05, "Sb2": -0.03, "Sb3": -0.37}, "mean_basin_volumes_Å3": {"Ba": 26.6, "Pd": 22.8, "Sn": 25.4, "Sb": 27.6}}, "structure": {"cell": {"a": 4.859, "c": 10.897}, "sites": [["Ba", "2g", 0, 0.5, 0.257], ["Pd", "1a", 0, 0, 0], ["Pd", "2g", 0, 0.5, 0.6121], ["Sn", "1b", 0.5, 0.5, 0], ["Sb", "1c", 0.5, 0.5, 0.5], ["Sb", "1d", 0, 0, 0.5], ["Sb", "2g", 0, 0.5, 0.8574]], "relaxed_in": "r²SCAN+rVV10", "starting_structure": "a calculated one from the Alexandria database"}, "ground_state": {"method": "r²SCAN+rVV10", "program": "our DFT code", "energy_above_hull_meV_per_atom": 84, "magnetic_order": "none"}, "run_times": {"this_property": ["Our DFT code, r²SCAN+rVV10 single point with Bader charges (10 atoms, 384 k-points): 2.0 min on 4 vCPUs (Intel Xeon)."]}}